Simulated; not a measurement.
{"material": "amorphous Ge₁₉Te₇₂S₉", "nominal_atomic_percent": {"Ge": 19.0, "S": 9.0, "Te": 72.0}, "how_its_cells_were_made": "A learned potential (a NEP) cooled 6 melts of about 100 atoms (starting temperature 1200 K) at 0.7 K/ps, under 0.3 GPa, and another, PET-MAD, annealed them. VASP, in r²SCAN+rVV10 without spin, then relaxed each glass's atoms and volume at 0 K. The melts were cooled under a load, which was chosen to bring six trial glasses near their measured densities. So fast a quench leaves more disorder than a real glass has, and the composition may really crystallise or unmix.", "cell": "Number 3 of 6. One cell's values scatter about the glass's.", "atoms_in_the_cell": {"Ge": 19, "S": 9, "Te": 72}, "structure": {"method": "A learned potential's quench, last relaxed in r²SCAN+rVV10 by our DFT code.", "cubic_cell_side_angstrom": 15.184, "positions_angstrom": {"Ge": [[1.08, 13.89, 10.16], [11.44, 14.15, 11.63], [10.51, 9.43, 1.51], [14.85, 5.02, 0.72], [2.33, 7.42, 14.79], [14.7, 12.65, 13.05], [1.32, 9.75, 5.2], [3.76, 6.24, 1.31], [12.23, 2.28, 3.62], [11.74, 7.53, 13.11], [13.44, 2.39, 7.12], [11.85, 10.27, 10.39], [8.92, 2.49, 2.21], [12.14, 2.38, 1.15], [9.48, 9.92, 4.94], [8.68, 11.1, 1.73], [1.47, 1.66, 8.35], [0.87, 10.97, 11.81], [5.46, 4.91, 13.9]], "S": [[10.13, 1.65, 0.49], [0.5, 2.84, 6.76], [7.99, 11.17, 3.86], [0.33, 14.9, 8.31], [0.7, 11.74, 9.69], [4.57, 4.24, 0.64], [14.96, 14.56, 11.88], [10.07, 2.5, 4.15], [11.15, 8.13, 11.07]], "Te": [[3.56, 14.51, 10.62], [8.79, 14.27, 11.57], [4.59, 7.34, 13.3], [6.63, 10.65, 0.13], [12.37, 4.69, 6.54], [11.6, 12.83, 3.1], [7.39, 0.04, 6.1], [14.72, 7.87, 5.48], [13.82, 8.75, 14.15], [0.41, 12.97, 0.26], [2.7, 9.68, 2.96], [3.19, 0.51, 1.91], [9.43, 13.48, 1.06], [11.55, 8.97, 7.77], [9.66, 8.25, 14.56], [6.88, 2.18, 9.94], [4.81, 12.87, 4.76], [1.56, 10.27, 15.09], [8.39, 5.0, 1.69], [4.57, 11.81, 10.24], [11.92, 14.23, 9.09], [6.43, 13.46, 8.07], [5.88, 7.83, 1.88], [14.19, 1.41, 15.14], [8.28, 4.2, 6.64], [3.07, 9.63, 7.17], [1.3, 2.91, 10.68], [11.94, 1.2, 12.79], [12.95, 0.48, 5.36], [4.96, 8.71, 4.34], [9.19, 11.25, 10.66], [5.48, 8.8, 9.6], [14.32, 8.62, 8.1], [5.44, 5.46, 7.13], [0.94, 5.41, 13.69], [12.1, 12.08, 13.05], [8.12, 9.25, 7.08], [0.36, 7.06, 2.21], [3.37, 7.06, 10.34], [3.96, 1.23, 7.59], [7.61, 8.06, 11.17], [0.46, 12.2, 5.51], [5.76, 3.27, 4.05], [2.35, 5.59, 3.43], [3.28, 15.02, 14.42], [12.12, 4.88, 12.78], [3.28, 11.02, 12.78], [5.69, 0.97, 13.65], [9.51, 5.34, 8.83], [2.81, 12.67, 6.81], [13.72, 4.33, 4.16], [2.85, 6.69, 7.49], [10.21, 7.83, 3.6], [0.54, 2.81, 1.86], [12.69, 4.93, 9.95], [8.07, 4.73, 14.16], [7.26, 6.85, 5.5], [12.72, 10.85, 1.5], [4.71, 3.1, 12.13], [0.29, 5.23, 9.71], [9.16, 1.87, 11.77], [3.27, 12.92, 2.54], [12.17, 5.01, 0.73], [11.62, 11.18, 5.75], [12.59, 1.87, 9.57], [0.03, 8.5, 11.78], [7.4, 5.34, 10.66], [3.4, 2.32, 5.03], [6.7, 1.14, 2.43], [8.85, 1.53, 7.92], [8.9, 12.09, 8.04], [7.25, 13.18, 14.18]]}}, "density": {"method": "The volume that VASP's r²SCAN+rVV10 gave after the learned potential's quench.", "known_error": "It was about 4% under the measured density in 32 chalcogenide glasses and films.", "g_per_cm3": 5.15}, "thermal_conductivity": {"method": "Calculated by the harmonic theory of Allen and Feldman, in r²SCAN+rVV10 without spin, by our plane-wave PAW DFT code. That relaxed the cell's atoms again at its volume, to 0.003 eV/Å, and found its force constants by perturbation theory, at 300 eV and Γ. They were interpolated to 4×4×4 wavevectors. The long-ranged forces of the Born charges are left out in this cell, where the filled and empty levels at that k-point, which may be a defect's, lie within 0.5 eV, and the levels there are smeared by 0.05 eV. A mode's diffusivity sums its couplings to the others by the heat flux, and we gave that sum's delta function a Gaussian's standard deviation of 0.3 meV, which is four spacings of the lower half of the modes. The modes have Bose–Einstein statistics, and the structure is frozen at every temperature. Anharmonicity, the long free paths of sound waves, any electrons' heat and a film's interfaces are left out.", "known_error": "It usually reads low, and it failed its check on changes. For about 35 chalcogenide glasses and films at room temperature, it gave a median of about 0.75 of the measured value, and 0.6 to 1.15 for eight in ten. Most bulk selenides read about 0.7, as did Ge₂Sb₂Te₅, the best-measured film, while one laboratory's films and two Te-rich glasses mostly read high. It followed the changes among bulk Ge–Ga–Se glasses, but among like tellurides it did worse than assuming none. Other temperatures are unchecked, and many such glasses soften or crystallise below 600 K.", "at_300_k_w_per_m_k": 0.124, "along_x_y_and_z_at_300_k_w_per_m_k": [0.115, 0.113, 0.144], "by_temperature_w_per_m_k": {"100 K": 0.118, "150 K": 0.122, "200 K": 0.123, "250 K": 0.124, "300 K": 0.124, "400 K": 0.124, "500 K": 0.125, "600 K": 0.125}}, "run_times": ["r²SCAN+rVV10 relaxation, perturbation theory and Allen–Feldman sums in our DFT code (100 atoms): 3,359 s on 16 vCPUs (AMD EPYC)."]}